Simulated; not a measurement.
{"formula": "La5Sc4Au4", "space_group": "I4/m", "property": "Mössbauer parameters", "of": {"nucleus": "197Au"}, "method": {"name": "r²SCAN", "program": "dft", "known_error": "Those of linear gold(I) were 11 to 38% too small, and those of square-planar gold(III) up to 1.9 mm/s off, most of all where the measured one is near zero. These runs use the DFT code's usual PAW data, as the ground state did."}, "notes": ["The hyperfine field rests on the calculated magnetic order, leaves out its orbital and dipolar parts, which can be as large, and isn't given as a value. It has hardly been tested at this nucleus, and may be several times off.", "Spin–orbit coupling is left out, which can move the gradients at and beside Au. In our tests it moved some heavy elements' by next to nothing, and Bi's in Bi₂Se₃ by over half.", "The gradients are those of the magnetic state, whose order, uneven filling of the orbitals or slight distortion can give a site a gradient or an asymmetry that the structure's symmetry forbids.", "Where the asymmetry is near 1, the signs and Vzz's axis say little.", "The line was fitted to shifts from −1.47 to +2.45 mm/s, so one outside that range may be further off."], "caution": "The crystal's structure or ground state is in some doubt; see the notes after the results.", "structure": {"cell": {"a": 13.516, "c": 3.875}, "sites": [["La", "2a", 0, 0, 0], ["La", "8h", 0.2906, 0.3577, 0], ["Sc", "8h", 0.1167, 0.5742, 0], ["Au", "8h", 0.043, 0.2416, 0]], "relaxed_in": "r²SCAN", "starting_structure": "a calculated one from the Alexandria database"}, "values": {"sites": {"Au": {"isomer_shift_mm_per_s": null, "quadrupole_splitting_mm_per_s": 2.99, "Vzz_1e21_V_per_m2": 24.8, "asymmetry": 0.94, "Vzz_axis": "along c", "contact_hyperfine_field_T": null}}}, "ground_state": {"method": "r²SCAN", "program": "dft", "energy_above_hull_meV_per_atom": 94, "magnetic_order": "antiferromagnetic", "kind_of_order_is_decided_in_this_method": false}, "notes_on_the_results": {"notes": ["The parameters are for atoms at rest. Velocities are for the γ ray of 77.3 keV. The splitting has the sign of eQVzz, for the ground level's tabulated quadrupole moment Q of +547 mb (Stone, IAEA, INDC(NDS)-0833, 2021).", "At Au the isomer shift comes out as +7.16 mm/s.", "At Au the calculation gives a contact hyperfine field of size 4.6 T.", "The isomer shift is against a source in Pt, from the density at the nucleus by a straight line that is fitted to the measured shifts of 12 sites. It misses those by nearly a fifth of their range, so the shift isn't given as a value.", "The remaining notes are on the crystal's structure and ground state.", "Started from a learned potential's guess instead, DFT relaxes the crystal into another form, with space group I4/m and 27.22 Å³ per atom, which is 17 meV per atom lower, and which the energy above the hull doesn't count.", "DFT often gives a metal weak moments that the real one lacks, so this one's may not be real."]}, "run_times": {"this_property": ["r²SCAN single point with electric field gradients (26 atoms, 144 k-points, spin-polarised): 8.8 min on 16 vCPUs (Intel Xeon).", "r²SCAN single point with electric field gradients on a coarser k-mesh as a check (26 atoms, 99 k-points, spin-polarised): 82 s on 16 vCPUs (Intel Xeon).", "Together these used 2.7 vCPU-hours."]}}